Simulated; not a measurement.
{"formula": "GaVO3", "space_group": "Cmcm", "property": "effective masses", "method": {"name": "r²SCAN+U without spin–orbit coupling or phonons, as the bare bands' conductivity masses, averaged over each edge's carriers at 300 K", "program": "The DFT code and BoltzTraP2 26.3.1"}, "notes": ["A carrier's mass is the harmonic mean over directions.", "The distance to the next band is the least at one k-point, among the states within 0.1 eV of the edge.", "The masses are averaged over magnetic domains.", "The moments are held in their order, which a real crystal may have lost at 300 K. Another order, even of nearly the same energy, can halve or double a heavy mass.", "These masses can depend strongly on the U, and with the same U two codes differed by a quarter in one of our tests. Real carriers in such a crystal may hop as small polarons, which are left out.", "The remaining notes are on the crystal's structure and ground state.", "In our tests on oxides, the gap in r²SCAN with a U missed measured ones by 0.5 eV on average, and was about as often too wide as too narrow.", "r²SCAN+U can choose the wrong magnetic order, or give one to a crystal that really has none."], "caution": "Some of these results are doubtful; see the notes after them.", "values": {"electron_mass_mₑ": 2.0, "electron_masses_by_direction_mₑ": {"along b": 1.8, "along c": 2.0, "along a": 2.3}, "electron_density_of_states_mass_mₑ": 2.6, "effective_density_of_conduction_states_at_300_K_per_cm3": 1e+20, "distance_to_the_next_conduction_band_of_its_spin_eV": 0.24, "hole_mass_mₑ": 4.1, "hole_masses_by_direction_mₑ": {"along a": 3.1, "along b": 4.1, "along c": 5.9}, "hole_density_of_states_mass_mₑ": 5.7, "effective_density_of_valence_states_at_300_K_per_cm3": 3.4e+20, "distance_to_the_next_valence_band_of_its_spin_eV": 0.05}, "structure": {"cell": {"a": 3.088, "b": 12.163, "c": 5.375}, "sites": [["Ga", "4c", 0, 0.0618, 0.25], ["V", "4c", 0, 0.3102, 0.25], ["O", "4c", 0, 0.4791, 0.25], ["O", "8f", 0, 0.169, 0.0056]], "relaxed_in": "r²SCAN+U (U = 1 eV on V)", "starting_structure": "a calculated one from the Alexandria database"}, "ground_state": {"method": "r²SCAN+U", "program": "dft", "energy_above_hull_meV_per_atom": 74, "magnetic_order": "antiferromagnetic"}, "notes_on_the_results": {"notes": ["The gap of these bands, 2.09 eV, is well under HSE06's, 3.50, but HSE06 can overstate the gaps of such compounds, so either may be the nearer.", "The magnetic cell is twice as large as the crystal's primitive cell. That folds the bands, so the next band can be the same one, brought from another wavevector.", "The remaining notes are on the crystal's structure and ground state.", "The crystal lies 74 meV per atom above another structure of this formula, one from our own calculations in space group C2/c."], "on_the_method": {"known_error": "We have no test on magnets or on bands as narrow as its holes', whose masses depend strongly on the functional and the U, and whose real carriers often hop as small polarons."}}, "run_times": {"this_property": ["r²SCAN+U single point with band energies, 6 runs (20 atoms, 210 k-points, spin-polarised): from 23 s (bands at 2 k-points) to 52 s (bands at 320 k-points) on 16 vCPUs (AMD EPYC), summing to 3.9 min.", "BoltzTraP2, band interpolation and Boltzmann transport (20 atoms, 10 bands, 520 irreducible k-points): 18 s on 4 vCPUs (AMD EPYC).", "Together these used 64 vCPU-minutes."]}}